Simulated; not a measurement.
{"formula": "CaMnO2", "space_group": "Pmmn", "property": "Bader charges", "method": {"name": "r²SCAN+U (U = 1.7 eV on Mn), with Bader's analysis of the density", "program": "our DFT code", "known_error": "In our tests on over 100 crystals, our DFT code's and VASP's mean charges of an element differed by 0.01 e in the median, and by about 0.3 e at most, in perchlorates, where our DFT code's match a calculation with all the electrons."}, "notes": ["A Bader charge is not an oxidation state: in a salt it's usually smaller, and in an alloy it also counts how the atoms share the space.", "Our own script averages the atoms' charges, and gives any maximum of the density on a bond between two like atoms of a non-metal or metalloid to those atoms.", "The remaining notes are on the crystal's structure and ground state.", "In our tests on oxides of divalent Mn or Ni, the gap in r²SCAN with a U was mostly too narrow, by up to 1.8 eV.", "r²SCAN+U can choose the wrong magnetic order, or give one to a crystal that really has none."], "structure": {"origin_choice": 2, "cell": {"a": 3.247, "b": 4.674, "c": 6.484}, "sites": [["Ca", "2a", 0.25, 0.25, 0.1342], ["Mn", "2a", 0.25, 0.25, 0.6211], ["O", "2b", 0.25, 0.75, 0.1346], ["O", "2b", 0.25, 0.75, 0.6089]], "relaxed_in": "r²SCAN+U (U = 1.7 eV on Mn)", "starting_structure": "a calculated one from the Materials Project"}, "values": {"mean_charges_e": {"Ca": 1.52, "Mn": 1.46, "O": -1.49}, "mean_basin_volumes_Å3": {"Ca": 11.0, "Mn": 10.3, "O": 13.9}}, "ground_state": {"method": "r²SCAN+U", "program": "our DFT code", "energy_above_hull_meV_per_atom": 19, "magnetic_order": "antiferromagnetic"}, "run_times": {"this_property": ["Our DFT code, r²SCAN+U single point with Bader charges (16 atoms, 192 k-points, spin-polarised): 29 s on 16 vCPUs (AMD EPYC)."]}}